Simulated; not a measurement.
{"formula": "CuAl3P2Se2", "space_group": "P-4m2", "property": "point defect", "of": {"defect": "Si on Al's site", "site": ["Al", "1d", 0, 0, 0.5]}, "method": {"name": "HSE06 supercell at one k-point, with the atoms held where r²SCAN left them after a search in PBEsol, and corrected for its size", "program": "VASP 6.6.1, with our DFT code for the band gap and the permittivities, and pydefect 0.10.1 for the correction"}, "notes": ["Charges from +1 to −1 were calculated, in a supercell of 64 atoms whose images lie 11.0 Å apart. There, at one mean-value k-point, away from Γ, VASP relaxed twelve defect structures with PBEsol, and then, with r²SCAN, the best at each charge that the defect held. A relaxation stops, often at its first step in the second functional, once it is predicted to gain under 4 meV more in the first or 8 meV in the second, and that gain is counted. One that runs out of steps may have up to 50 meV left. The size correction (after Kumagai and Oba) uses a static permittivity of 9.1 to 9.2 by axis. Of two sites it is on the one that is lowest at a charge of +1, by 0.28 eV in PBEsol. Its other charges were started only there, and on another site its levels may differ.", "Only the nearest neighbours are listed, so longer bonds may be left out.", "The remaining notes are on the crystal's structure and ground state.", "r²SCAN puts Cu's and Ag's filled d levels too high, so such a compound's gap is typically 0.6 to 1.1 eV too narrow, and can close."], "caution": "Some of these results are doubtful; see the notes after them.", "structure": {"cell": {"a": 3.891, "c": 11.126}, "sites": [["Cu", "1a", 0, 0, 0], ["Al", "1d", 0, 0, 0.5], ["Al", "2f", 0.5, 0.5, 0.2558], ["P", "2g", 0, 0.5, 0.3773], ["Se", "2g", 0, 0.5, 0.8731]], "relaxed_in": "r²SCAN", "starting_structure": "a calculated one, made by putting other elements into a structure from the Materials Project or the Crystallography Open Database and relaxing it with the learned potential PET-OMat"}, "values": {"host_band_gap_eV": 1.91, "stable_charges": [1, 0, -1], "further_charges_may_be_stable": true, "transition_levels": [{"charges": "+1/0", "above_valence_band_eV": null, "below_conduction_band_eV": null}, {"charges": "0/-1", "above_valence_band_eV": null, "below_conduction_band_eV": null}]}, "ground_state": {"method": "r²SCAN", "program": "our DFT code", "energy_above_hull_meV_per_atom": 6, "magnetic_order": "none"}, "notes_on_the_results": {"notes": ["VASP then ran HSE06 on four of the defect's structures and on the perfect cell, with the atoms held. Those are the states that were stable in r²SCAN or might become so, and the hybrid hasn't tested any other charge. The valence-band top is the perfect cell's highest level, moved by r²SCAN's step from its k-point to the true top, and the gap of 1.9 eV is HSE06's by our DFT code.", "A carrier is widely spread in the hybrid. In so small a cell its exchange with itself and the size correction then make its level too deep, so that isn't settled.", "As the Fermi level rises through the gap, the defect's charge goes from +1 to 0, then −1. (+1/0) isn't settled, and came out 1.73 eV above the valence-band top and 0.17 eV below the conduction-band bottom. (0/−1) isn't settled, and came out 1.86 eV above the valence-band top and 0.05 eV below the conduction-band bottom.", "Counting from the valence-band top, the study from r²SCAN's energies, in the same gap, has (+1/0) at 1.68 eV. That study's energy at a charge of 0 isn't plain r²SCAN's, whose self-interaction tends to spread a carrier. The trapped electron's energy is taken from its orbital, as calculated in the same structure without that carrier. Not all of that study's levels are settled.", "At a charge of +1, it has 4 P at 2.29 Å, where Al had 4 P at 2.38 Å. At a charge of 0, with one unpaired electron, it has 4 P at 2.30 Å, where Al had 4 P at 2.38 Å. At a charge of −1, it has 3 P at 2.29 Å, where Al had 4 P at 2.38 Å (of which 1 P is now 3.54 Å away), and lies 1.2 Å off the site.", "At a charge of 0 a carrier has a wide orbital, which in so small a cell gains up to 0.10 eV too much by exchange with itself, so it may be bound that much less.", "No starting structure put a second electron into the first one's distortion, so a state with two may lie lower than any here, which would deepen its level or add one."], "on_the_method": {"known_error": "Twenty donors' levels were 0.13 eV from measured ones on average, but the eight deeper than 0.1 eV were 0.3 off and the worst 1.2."}}, "run_times": {"this_property": ["Our DFT code, r²SCAN single point (8 atoms, 50 k-points): 7 s on 4 vCPUs (AMD EPYC).", "Our DFT code, HSE06 single point with band energies (8 atoms, 147 k-points, bands at 3 k-points): 71 s on 16 vCPUs (AMD EPYC).", "Our DFT code, r²SCAN single point with band energies (8 atoms, 128 k-points, bands at 4 k-points): 8 s on 4 vCPUs (AMD EPYC).", "Our DFT code, r²SCAN DFPT Γ-point phonons, permittivity and Born charges with their ground state (8 atoms, 128 k-points, further k-points of its own for the field's response): 35 s on 16 vCPUs (AMD EPYC).", "pydefect, finite-size charge corrections, 16 runs: 2 to 3 s each on 4 vCPUs, summing to 38 s.", "Its runs, timed or not, include those on the perfect crystal, and the semilocal search for the defect's structures."]}}